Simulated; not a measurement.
{"formula": "NdZnB5O10", "space_group": "P2_1/c", "property": "Bader charges", "method": {"name": "r²SCAN, with Bader's analysis of the density", "program": "our DFT code", "known_error": "In our tests on ten compounds of lanthanides with 4f in the core, our DFT code's charge on the lanthanide was 0.03 to 0.08 e higher than VASP's, and no other element's differed by more."}, "notes": ["Sites are numbered by element in the order of the structure's list, and are given only where an element's atoms differ by 0.05 e or more.", "A Bader charge is not an oxidation state: in a salt it's usually smaller, and in an alloy it also counts how the atoms share the space.", "Our own script averages the atoms' charges, and gives any maximum of the density on a bond between two like atoms of a non-metal or metalloid to those atoms.", "The remaining notes are on the crystal's structure and ground state.", "Nd is calculated as trivalent, with its 4f electrons held in the core, so their moment and levels are left out. Its PAW file is pslibrary's, regenerated with an added f projector that was set by agreement with VASP.", "The gap in r²SCAN is usually too narrow, but the 4f levels that are left out, above all Pr's and Tb's, can really lie inside a wide gap, and make the real one narrower still."], "structure": {"cell": {"a": 8.691, "b": 7.604, "c": 12.517, "beta": 130.98}, "sites": [["Nd", "4e", 0.0536, 0.1848, 0.2354], ["Zn", "4e", 0.4871, 0.588, 0.8779], ["B", "4e", 0.0928, 0.6731, 0.6092], ["B", "4e", 0.1548, 0.5964, 0.0027], ["B", "4e", 0.2715, 0.033, 0.0529], ["B", "4e", 0.3502, 0.5805, 0.2644], ["B", "4e", 0.485, 0.1865, 0.9147], ["O", "4e", 0.0278, 0.7236, 0.9878], ["O", "4e", 0.0877, 0.1064, 0.9153], ["O", "4e", 0.1182, 0.5432, 0.8859], ["O", "4e", 0.2068, 0.7152, 0.237], ["O", "4e", 0.2304, 0.5243, 0.6457], ["O", "4e", 0.3174, 0.5363, 0.1347], ["O", "4e", 0.3221, 0.0843, 0.8106], ["O", "4e", 0.3209, 0.6266, 0.5094], ["O", "4e", 0.4328, 0.1517, 0.431], ["O", "4e", 0.4448, 0.1524, 0.1296]], "relaxed_in": "r²SCAN", "starting_structure": "a measured one from the Crystallography Open Database"}, "values": {"mean_charges_e": {"Nd": 2.33, "Zn": 1.43, "B": 2.43, "O": -1.59}, "charges_of_unlike_sites_e": {"O1": -1.63, "O2": -1.6, "O3": -1.56, "O4": -1.59, "O5": -1.59, "O6": -1.59, "O7": -1.62, "O8": -1.62, "O9": -1.52, "O10": -1.59}, "mean_basin_volumes_Å3": {"Nd": 15.6, "Zn": 9.4, "B": 1.3, "O": 12.5}}, "ground_state": {"method": "r²SCAN", "program": "our DFT code", "energy_above_hull_meV_per_atom": 0, "magnetic_order_without_4f_moments": "none"}, "run_times": {"this_property": ["Our DFT code, r²SCAN single point with Bader charges (68 atoms, 75 k-points): 89 s on 16 vCPUs (AMD EPYC)."]}}